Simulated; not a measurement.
{"formula": "SrCaMg4", "space_group": "F-43m", "property": "orbital make-up of the electronic states", "method": {"name": "r²SCAN, with Löwdin's projections of the states", "program": "our DFT code", "known_error": "In our tests on 61 crystals, our DFT code and VASP agreed within 0.05 eV on a centre and 1 point on a share nine times in ten, but another choice of orbitals often changes a share by 10 to 60% of itself, and typically moves a centre by 0.1 eV, or by 0.3 for an early metal's d and 0.7 for a metal's p."}, "notes": ["Our DFT code projects the states on free atoms' orbitals, made orthogonal by Löwdin's method, and our own script averages over energy, so counts and shares are approximate.", "Densities of states are of both spins, and are converged to about 5%, except beside narrow peaks and in dips. Those at the Fermi level are averaged over about 0.1 eV, so beside a steep edge they take in its tail.", "The empty d shells of Sr and Ca are projected on for the shares, and not for the counts.", "The d shells of Sr and Ca are wide enough to take in part of the neighbours' states, so their weight at the Fermi level can be too high."], "caution": "Some of these results are doubtful; see the notes after them.", "structure": {"cell": {"a": 8.95}, "sites": [["Sr", "4a", 0, 0, 0], ["Ca", "4c", 0.25, 0.25, 0.25], ["Mg", "16e", 0.6247, 0.6247, 0.6247]], "relaxed_in": "r²SCAN", "starting_structure": "a calculated one from the Alexandria database"}, "values": {"states_at_the_fermi_level_per_eV_per_atom": 0.71, "mean_states_per_eV_per_atom_in_ranges_from_the_fermi_level": {"−1.5 to 0 eV": 0.54, "−0.3 to 0 eV": 0.69, "0 to 0.3 eV": 0.63, "0 to 1.5 eV": 0.71}, "shares_at_the_fermi_level_percent": {"Sr 4d": 28, "Ca 3d": 21, "the rest": 51}, "states_at_the_fermi_level_per_eV_per_atom_of_its_element": {"Sr 4d": 1.18, "Ca 3d": 0.9}}, "ground_state": {"method": "r²SCAN", "program": "our DFT code", "energy_above_hull_meV_per_atom": 7, "magnetic_order": "none"}, "notes_on_the_results": {"notes": ["This analysis names no shell of its elements.", "Within 1.5 eV of the Fermi level the density of states, per eV and atom and averaged over about 0.1 eV, is highest (0.95) at +1.25 eV. Within 1.5 eV of the Fermi level it is lowest (0.36) at −1.10 eV.", "The rest of the states lies in shells that aren't named, such as most elements' outer s, or in no orbital, as between the atoms. At the Fermi level it is so large that the named shells are a poor description. Most metals' empty p shells aren't projected on, so their neighbours' counts and shares take in part of that weight."]}, "run_times": {"this_property": ["Our DFT code, r²SCAN single point with density of states (6 atoms, 7×7×7 k-mesh, 13×13×13 k-mesh for the density of states): 24 s on 4 vCPUs (AMD EPYC)."]}}